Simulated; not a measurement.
{"what": "One Ar atom of 75 eV hits amorphous SiO₂ with 1.4 free OH per nm², along the normal, as an ion from a plasma would", "aimed_at": "point 1 of an evenly scattered sequence", "series": "Other records change one of the energy, the projectile, the angle, the aim and the surface.", "method": "Born–Oppenheimer dynamics on r²SCAN forces from plane-wave PAW DFT in VASP, at a cutoff of 400 eV, with the PAW files O_GW_new, Si_GW, H_GW and Ar_GW, the Γ point, Gaussian smearing of 0.08 eV and no dipole correction. Our script moved the atoms by velocity Verlet, with a varying time step. The slab was relaxed in r²SCAN, to forces of 0.12 eV/Å, and starts at rest, with no thermal or zero-point motion. The Ar arrives as a neutral atom with 75 eV far from the surface, and stands for an ion that has been neutralised on its way in. The atoms at the slab's back are on weak springs, with friction and a mass of at least 16 daltons, so that they take up the shock as a deep solid would. Atoms over 6.8 Å to the side of the first contact have a weaker friction, which takes up what would have spread sideways, unless the projectile has touched them or they're off their sites. Spin-polarised states are tried as atoms come loose. They're also tried every 70 steps while a bond is broken. From 66 fs on, up to 32 more trials come every four steps while a recoil of B, C, N, O, S, Se, Mo or W that has been torn from its bonds has no moment, or has come back with a high spin (when a lower one is tried), and up to 20 of them every ten steps while a bond is broken and there's no spin. A torn recoil counts as loose. If a trial's state is lower, and the atom or group that gains the moment is loose, that gets the difference back as motion, having been pulled back by too high a state. Otherwise the difference is lost. Whatever comes clear of the slab is taken out of the cell, and its energy is corrected for the rest of its way by calculating it and the slab apart. The run ends 60 fs after the last atom had 1 eV or was on its way out, or at a limit of time or steps. It goes on for up to 510 fs after the hardest collision while a halogen, or a projectile heavier than He, is driven in and most of the energy is potential, since it may then rebound. If a bond has changed, an atom other than H is over 2 Å from its place, or the slab has gained or lost an atom, it's then relaxed with its back held, which is a sudden quench.", "surface": "The slab was cut from a glass that the learned potential PET-MAD-S 1.6 quenched from the melt, and that r²SCAN+rVV10 relaxed to zero stress. Its lower part is held, and the cut bonds there are capped with H or OH. That potential chose which silanols to condense, and annealed the top, and r²SCAN+rVV10 then chose among several forms. This is one patch of 1.5 nm² of one glass, whose sites differ from each other and from other patches'. It has strained small rings, and hollows about 5 Å deep. Its two silanols are a vicinal pair, with no hydrogen bond. One top Si is strongly flattened, and may be unusually reactive. For this impact it was repeated sideways, to 2 times the area. The cell is Si₅₈O₁₁₆H₁₆, over 290 Å², and 10.0 Å thick. Here only 38 atoms count as its back, and the rest are free.", "known_errors": "This is one trajectory, and no yield or mean. The first collision changes smoothly with the aim and the energy, but what leaves and what damage stays can change wholly with a shift of a few tenths of an Å, as a real surface's vibrations would bring. The surface is undamaged, where one under a plasma is soon disordered. The electrons stay in their ground state, so an ion's neutralisation energy and any heating of the electrons are left out. Along the part of its path that lies no more than 1 Å outside the slab, Lindhard and Scharff's formula puts the projectile's loss to them at 3.7 eV (5% of its energy), which is only a rough guide for so slow an atom, and ignores the slab's gap, which should lessen it. The usual cells' sizes and frictions were tested with the learned potential NEP89 and a ZBL repulsion, on 780 impacts of Ar at 25 to 75 eV on 13 surfaces, against cells of about 800 to 1,500 atoms, which for the amorphous ones were wider but no deeper. The projectile's fate was the same in 97%, and the energy that it kept differed by a mean 0.4% of the impact's. Where either cell lost an atom off its top, both lost as many in about 70%. The counts of broken bonds differed by 28% of their mean. This sort of impact hasn't been checked against measurements.", "depths": "Depths count down from the host's top, which is the highest atom of its own elements in the slab at rest, outside any loose molecule, and are negative above that. Bonds are judged by distance.", "first_atoms_near_the_line_of_flight_in_r²SCAN": [{"atom": "O", "depth_Å": 0.64, "off_the_line_by_Å": 0.34, "bonded_to": "2 Si", "its_shortest_bond_Å": 1.64, "Bader_charge_e": -1.59}, {"atom": "Si", "depth_Å": 1.21, "off_the_line_by_Å": 1.46, "bonded_to": "4 O", "its_shortest_bond_Å": 1.63, "Bader_charge_e": 3.21}, {"atom": "Si", "depth_Å": 1.16, "off_the_line_by_Å": 1.74, "bonded_to": "4 O", "its_shortest_bond_Å": 1.62, "Bader_charge_e": 3.22}, {"atom": "O", "depth_Å": 2.79, "off_the_line_by_Å": 1.17, "bonded_to": "2 Si", "its_shortest_bond_Å": 1.6, "Bader_charge_e": -1.62}], "the_hardest_collision": {"about": "The step with the greatest force on the projectile, before anything had left. Its potential energy counts from the slab at rest and the projectile far away, and is a single point in each method on r²SCAN's structures.", "fs": 15.2, "depth_Å": -0.1, "nearest_atom": "O", "distance_Å": 1.24, "r²SCAN_force_eV_per_Å": 49.8, "the_projectile's_kinetic_energy_eV": 36.82, "potential_energy_eV": {"r²SCAN": 23.92, "r²SCAN+rVV10": 23.79, "PBEsol": 22.67, "RPBE": 24.14, "HSE06": 23.79}, "the_methods'_spread": "1.47 eV, which is 2% of the impact's energy", "potential_energy_in_tests_eV": {"r²SCAN with a cutoff of 600 eV": 23.77}}, "starting_structure": {"about": "36 atoms at and beneath the first contact, relaxed in r²SCAN. All places are in Cartesian Å, with x and y from the aim, and z from the host's top. The line of flight crosses x = y = 0 at z = 2.08.", "cell": [[11.864, 12.041, 0.0], [-12.232, 12.041, 0.0], [0.0, 0.0, 24.0]], "r²SCAN_gap_on_these_k-points_eV": 5.86, "atoms": ["H 4.17 0.26 0.15", "O 4.64 1.09 0.00", "O -0.26 2.53 -0.36", "H -0.20 3.49 -0.50", "O 4.70 3.59 -0.55", "O 0.34 0.05 -0.64", "O 1.33 -2.35 -0.69", "O 2.31 2.00 -0.81", "Si 3.93 2.18 -0.97", "O -1.27 -2.51 -0.99", "O -2.42 -5.01 -1.08", "Si 0.76 1.56 -1.16", "Si 0.03 -1.46 -1.21", "O 2.95 -4.78 -1.60", "O 0.35 -4.40 -1.65", "Si 1.81 -3.58 -1.69", "Si -1.27 -4.01 -1.71", "O 4.24 1.94 -2.58", "O 2.66 -2.59 -2.70", "O -0.20 -1.15 -2.79", "O 0.59 1.72 -2.79", "O -1.62 -4.15 -3.35", "O -1.20 3.53 -3.41", "Si 0.19 2.83 -3.90", "Si -2.58 4.18 -3.97", "O 1.39 3.92 -3.98", "Si 2.94 -1.91 -4.14", "O 4.29 -1.02 -4.16", "O 0.57 -3.23 -4.20", "Si 0.23 -1.64 -4.25", "Si -0.39 -4.51 -4.36", "O -3.61 2.99 -4.38", "O 1.67 -0.95 -4.55", "O -0.95 -1.48 -5.32", "O -0.01 2.28 -5.41", "O -3.10 -0.32 -6.02"]}, "run_times": ["r²SCAN relaxation in VASP, 2 runs (190 atoms): 3,736 to 6,048 s each on 32 vCPUs (Intel Xeon).", "single points of a free atom or molecule in VASP, in several spin states (r²SCAN), 3 runs (1 atoms): 32 to 85 s each on 16 vCPUs (AMD EPYC, Intel Xeon).", "a leg of a r²SCAN trajectory in VASP, 19 runs (191 atoms): 1,038 to 26,429 s each on 32 vCPUs (AMD EPYC, Intel Xeon).", "single points in VASP (r²SCAN, r²SCAN+rVV10, PBEsol, RPBE), 2 runs (190 to 191 atoms): 674 to 691 s each on 32 vCPUs (AMD EPYC, Intel Xeon).", "single points of a free atom or molecule in VASP, in several spin states (r²SCAN, r²SCAN+rVV10, PBEsol, RPBE) (1 atoms): 54 s on 16 vCPUs (AMD EPYC).", "r²SCAN single point in VASP, with Bader's charges by critic2 (190 atoms): 335 s on 32 vCPUs (AMD EPYC).", "single points in VASP (r²SCAN, HSE06), 2 runs (190 to 191 atoms): 1,961 to 2,367 s each on 32 vCPUs (AMD EPYC, Intel Xeon).", "single points of a free atom or molecule in VASP, in several spin states (r²SCAN, HSE06) (1 atoms): 52 s on 16 vCPUs (AMD EPYC).", "single point in VASP (r²SCAN), 2 runs (190 to 191 atoms): 762 to 813 s each on 32 vCPUs (AMD EPYC)."]}